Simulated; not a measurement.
{"formula": "ZnSb2O6", "space_group": "P4_2/mnm", "property": "point defect", "of": {"defect": "Sb vacancy"}, "method": {"name": "r²SCAN supercell at one k-point, searched from several starting structures in PBEsol, corrected for its size, and set against HSE06's band edges", "program": "VASP 6.6.1, with our DFT code for the band edges and the permittivity, and pydefect 0.10.1 for the correction"}, "notes": ["Charges from +3 to −5 were calculated, in a supercell of 90 atoms whose images lie 10.4 Å apart. There, at one mean-value k-point, away from Γ, VASP relaxed 79 defect structures with PBEsol, and then, with r²SCAN, the best at each charge that the defect held. A relaxation stops, often at its first step in the second functional, once it is predicted to gain under 4 meV more in the first or 8 meV in the second, and that gain is counted. One that runs out of steps may have up to 50 meV left. The size correction (after Kumagai and Oba) uses a static permittivity of 10.0 to 12.6 by axis.", "O₂ is taken as no richer than at 1000 K and 1 bar, and all else is at 0 K.", "The remaining notes are on the crystal's structure and ground state.", "The gap of an oxide of Zn, Cd, In or tetravalent Sn in r²SCAN is often half the real one."], "caution": "Some of these results are doubtful; see the notes after them.", "values": {"host_band_gap_eV": 2.77, "stable_charges": null, "transition_levels": [{"charges": "+1/0", "above_valence_band_eV": null, "below_conduction_band_eV": null}, {"charges": "0/-1", "above_valence_band_eV": 2.1, "below_conduction_band_eV": 0.66}, {"charges": "-1/-3", "above_valence_band_eV": 2.73, "below_conduction_band_eV": 0.04}], "formation_energy_with_fermi_level_at_valence_band_top_eV": {"+1": null, "0": 9.5, "-1": 11.6, "-2": 14.46, "-3": 17.05, "-4": 19.98, "-5": 23.35}, "formation_energy_with_fermi_level_in_mid_gap_eV": null, "growth_for_these_energies": {"favours_the_defect": "most", "chemical_potentials_from_elements_at_0_K_eV": {"Sb": -2.82}, "in_equilibrium_with": ["O₂ gas at 1000 K and 1 bar", "solid Zn₇Sb₂O₁₂"]}, "opposite_growth": {"chemical_potentials_from_elements_at_0_K_eV": {"Sb": -0.46}, "in_equilibrium_with": ["solid Sb₂O₃ from the Materials Project", "solid ZnSb₂O₄ from the Materials Project"], "adds_to_formation_energy_eV": 2.36}, "unpaired_electrons": {"+1": 0, "0": 1, "-1": 0, "-3": 2}}, "structure": {"cell": {"a": 4.682, "c": 9.294}, "sites": [["Zn", "2a", 0, 0, 0], ["Sb", "4e", 0, 0, 0.3322], ["O", "4f", 0.3111, 0.3111, 0], ["O", "8j", 0.3007, 0.3007, 0.3267]], "relaxed_in": "r²SCAN", "starting_structure": "a measured one from the Crystallography Open Database"}, "ground_state": {"method": "r²SCAN", "program": "our DFT code", "energy_above_hull_meV_per_atom": 0, "magnetic_order": "none"}, "notes_on_the_results": {"notes": ["Aligned by the mean electrostatic potential, HSE06's valence-band top lies 0.93 eV below r²SCAN's, and its conduction-band bottom 0.28 eV above r²SCAN's, whose gap is 1.56 eV with the supercell's settings. These values leave out spin–orbit coupling, which hardly changes the ground state's gap. Unless it is said below, a deep level stays put while those edges move, so its depth changes by that edge's shift.", "The level (−1/−3) takes more than one electron at once (negative U), and there the charge −2 lies 0.14 eV higher.", "At a charge of −3, with two unpaired electrons and 82% of the atoms' spin on six O, its 6 nearest O (at first 1.99 Å away) move about 0.05 Å outwards. At a charge of −1, one O atom nearby moves 2.0 Å, into the empty site, and then has 2 O at 1.43 to 1.50 Å. At a charge of 0, with one unpaired electron and 65% of the atoms' spin on two O, one O atom nearby moves 2.1 Å, into the empty site, and then has 2 O at 1.42 to 1.45 Å. At a charge of +2, with one unpaired electron and 71% of the atoms' spin on three O, one O atom nearby moves 2.0 Å, into the empty site, and then has 2 O at 1.38 Å.", "The following capture's numbers are only for information, and aren't settled, since the energy of one of its two charges isn't. At a charge of +1 the defect can capture a hole from the valence-band top, which frees 1.57 eV. The atoms then move, by 2.9 amu^½ Å in mass-weighted distance, and give 0.79 eV to phonons, so the emission peaks at 0.78 eV. Of that relaxation, 0.20 eV is the correction for the cell's size, mostly for the ions' polarisation beyond it. The motion and its forces are only those within the cell. By the forces that set off that motion, the phonons' mean energy is 46 meV, and so the Huang–Rhys factor is 17. That makes the band 0.45 eV wide at half its height in the cold, and 0.53 eV at 300 K. The two states' parabolas cross 0.19 eV up, which is the classical barrier to capture without light. Any error in HSE06's gap passes into these energies. This capture is at the level (+2/+1), 1.57 eV above the valence-band top and 1.20 eV below the conduction-band bottom. That isn't among the levels above, since the state at a charge of +1 misses being stable by 0.26 eV where it comes nearest. In that state, one O atom nearby moves 2.1 Å, into the empty site, and then has 2 O at 1.40 to 1.43 Å.", "At a charge of −3 or above, the vacancy's holes can bond the anions around it in many ways. So further starting structures brought those anions together, or moved one towards the empty site. The most promising new structures, if any, were also relaxed in r²SCAN, and count where it finds them clearly lower. A still lower one isn't ruled out. That near the conduction-band bottom, and at so high a charge, (−1/−3) may not lie in the gap at all, given the error of the correction for the cell's size.", "At a charge of +2, but for the move of the valence-band top to HSE06's, holes are bound hardly more deeply than in the perfect crystal, if at all, and may lie on the host. So that charge isn't counted. The closed shell at a charge of +1 came out unstable beside a stable open one, from whose structure it wasn't started. So a lower form or spin of it may have been missed, and its energy and levels aren't settled. That charge may be the lowest in mid-gap, so the energy there isn't settled. With the Fermi level at the conduction-band bottom, Zn on Sb's site and a distant vacancy of Zn together cost 3.7 eV less, so there this vacancy may turn into such a pair. Whether a charge more positive than +1 is stable isn't known, since that turns on an energy that this method can't give.", "These numbers aren't settled, and are only for information. The charges that came out stable are +2, 0, −1 and −3. With the Fermi level at the valence-band top, the formation energy came out at 8.48 eV at a charge of +3, 6.89 eV at +2 and 8.46 eV at +1. Counted from the valence-band top, the runs put the level (+2/0) at 1.30 eV. In mid-gap the formation energy came out at 9.50 eV.", "At a charge of −4 and −5, where it isn't stable, the last carriers may be the band's own, which only so small a cell holds near the defect. The size correction reaches 5.8 eV, so the energy at a charge of −3, −4 and −5 is less sure. The level (−1/−3) lies inside r²SCAN's own conduction band, and would leave the gap if it moved with that edge to HSE06's. Each charge's spin was chosen at a k-point that splits degenerate levels, and in PBEsol unless another came close there, so a higher one may be the true one. Only the nearest neighbours are listed, so longer bonds may be left out. HSE06 often makes so wide a gap too narrow, by a few tenths of an eV or, in the widest, by over 2 eV, so levels may lie further from one edge or both than is given, and one just inside the true gap may be missed. The edges' error also passes into the formation energies of charged states, and of those with a shallow or localised carrier."], "on_the_method": {"known_error": "This sort of defect wasn't checked systematically, but donors' levels deeper than 0.1 eV were 0.4 eV from measured ones on average, and anion vacancies' 0.6 eV; formation energies were 0.5 eV off for Schottky and Frenkel pairs, nearly all in halides, and a like calculation of neutral oxygen vacancies was 0.8 eV off."}}, "run_times": {"this_property": ["Our DFT code, r²SCAN single point (18 atoms, 75 k-points): 7 s on 4 vCPUs (Intel Xeon 6975P-C).", "Our DFT code, HSE06 single point with band energies (18 atoms, 75 k-points, bands at 2 k-points): 68 s on 16 vCPUs (AMD EPYC).", "Our DFT code, r²SCAN single point with band energies (18 atoms, 108 k-points, bands at 4 k-points): 11 s on 4 vCPUs (Intel Xeon Platinum 8488C).", "Our DFT code, r²SCAN DFPT Γ-point phonons, permittivity and Born charges with their ground state (18 atoms, 64 k-points, further k-points of its own for the field's response): 2.4 min on 4 vCPUs (AMD EPYC).", "pydefect, finite-size charge corrections, 108 runs: 2 to 4 s each on 4 vCPUs, summing to 4.2 min.", "Its runs, timed or not, include those on the perfect crystal, and any on an element, but not those behind its hull of competing phases."]}}